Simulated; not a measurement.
{"formula": "C20H8F6O6", "space_group": "P-1", "property": "band gap", "method": {"name": "HSE06, without phonons or spin–orbit coupling, but for the values that name the coupling", "program": "dft", "known_error": "In our tests on crystals of molecules or rare-gas atoms, HSE06's gap was 2 to 4.6 eV narrower than our G₀W₀'s and 3.8 narrower than one measured band gap, though 0.3 above one edge of absorption."}, "notes": ["Coordinates of k are in the reciprocal axes of the conventional cell."], "structure": {"cell": {"a": 5.034, "b": 7.099, "c": 13.093, "alpha": 96.38, "beta": 97.75, "gamma": 109.96}, "sites": [["C", "2i", 0.0211, 0.3015, 0.3674], ["C", "2i", 0.0264, 0.1017, 0.6788], ["C", "2i", 0.1215, 0.0645, 0.9882], ["C", "2i", 0.1635, 0.0495, 0.2807], ["C", "2i", 0.173, 0.843, 0.59], ["C", "2i", 0.191, 0.2519, 0.3019], ["C", "2i", 0.1925, 0.0423, 0.6157], ["C", "2i", 0.273, 0.4734, 0.1831], ["C", "2i", 0.3392, 0.1795, 0.9666], ["C", "2i", 0.403, 0.6819, 0.0587], ["H", "2i", 0.0489, 0.259, 0.6984], ["H", "2i", 0.3036, 0.8016, 0.5392], ["H", "2i", 0.261, 0.7599, 0.0806], ["H", "2i", 0.2826, 0.561, -0.0076], ["O", "2i", 0.0212, 0.4391, 0.1553], ["O", "2i", 0.3883, 0.3955, 0.2602], ["O", "2i", 0.4908, 0.5933, 0.1462], ["F", "2i", 0.0482, 0.4964, 0.3892], ["F", "2i", 0.3272, 1.001, 0.2178], ["F", "2i", 0.3855, 0.1869, 0.5775]], "relaxed_in": "r²SCAN+rVV10", "starting_structure": "a measured one from the Crystallography Open Database"}, "values": {"band_gap_eV": 4.69, "gap_type": "indirect", "valence_top_at": "zone-boundary point k = (−0.5, 0.5, 0.5)", "conduction_bottom_at": "zone-boundary point k = (0, 0.5, 0)", "least_direct_gap_eV": 4.82, "least_direct_gap_at": "zone-boundary point k = (−0.5, 0.5, 0.5)", "band_gap_with_spin_orbit_eV": 4.69}, "ground_state": {"method": "r²SCAN+rVV10", "program": "dft", "energy_above_hull_meV_per_atom": 408, "band_gap_eV": 3.76, "magnetic_order": "none"}, "notes_on_the_results": {"notes": ["Spin–orbit coupling doesn't change the gap in r²SCAN on this structure, and so is taken not to change HSE06's.", "The remaining notes are on the crystal's structure and ground state.", "Its volume ends 6% smaller than in the measured structure from which it began. The calculation leaves out thermal and zero-point expansion."]}, "run_times": {"this_property": ["HSE06 single point with band energies (40 atoms, 16 k-points, bands at 5 k-points): 15 s on 16 vCPUs (AMD EPYC).", "r²SCAN single point, 2 runs (40 atoms): 4 s (24 k-points) and 24 s (112 k-points) on 16 vCPUs.", "r²SCAN single point with band energies, 3 runs (40 atoms, 24 k-points): from 10 s (bands at 76 k-points) to 19 s (bands at 30 k-points) on 16 vCPUs, summing to 40 s.", "r²SCAN+SOC single point with band energies (40 atoms, 24 k-points, with a search for the band edges over many further k-points): 29 s on 16 vCPUs (Intel Xeon).", "Together these used 30 vCPU-minutes.", "Of these, the runs added for a study of the band edges with spin–orbit coupling (methods run: r²SCAN, r²SCAN+SOC) used 26 vCPU-minutes.", "A calculation may also rest on runs that weren't added for it."]}}